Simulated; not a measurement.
{"property": "core-level binding energies and their shifts (XPS)", "surface": "hydroxylated MgO(111), with 13.1 bridging OH per nm²", "species": "HF (hydrogen fluoride), after a reaction on the surface. It is split into F (bonded to the surface's Mg) and H2O (with OH from the slab, with no bond to the surface). Within the adsorbate 1 F–H bond opened. Within the slab 3 Mg–O bonds opened.", "structure_from": "r²SCAN+rVV10 in our DFT code relaxed it, after a search with a learned potential. That search was for the whole adsorbate and met this product on the way, so other products may lie lower, and the barrier to it wasn't calculated. In that functional it lies at -1.55 eV from the clean slab and the free adsorbate.", "series": ["Core levels of the products of the adsorption of the hydrides of C, N, O and F on hydroxylated MgO(111), with 13.1 bridging OH per nm², changing the element", "Core levels of the products of the adsorption of the hydrogen halides on hydroxylated MgO(111), with 13.1 bridging OH per nm², changing the halogen", "Core levels of the products of the adsorption of HF on hydroxylated crystalline oxides, changing the oxide"], "slab": "The slab was cut from the bulk crystal, with 3 layers of Mg, of which the lowest is held. Both its outer planes are of OH. Here its cell has 25 H, 48 O, 36 Mg and F in all, on 0.91 nm², which makes 1.09 of the added species per nm².", "definition": "A binding energy is the energy that takes one electron out of that atom's core shell, with the other electrons relaxed and the nuclei held, as in the main line of an X-ray photoelectron spectrum (XPS). It counts from the clean face's vacuum level, with the substrate's own lines held where they are on the clean face, as spectra are aligned in practice. A measured spectrum counts from the sample's Fermi level, and so lies several eV lower, so it's the distances between the lines here, the substrate's included, that compare with one. A shift is this line less the other, so that a positive one is a higher binding energy. Its initial-state part is the change in the depth of the shell's Kohn–Sham level without a hole, and its final-state part is the rest, which is negative where the hole is better screened. Satellites, multiplets and vibrations are left out.", "method": "Plane-wave PAW DFT in VASP 6.6.1, in r²SCAN, HSE06 and PBEsol, all on that one structure, with a cutoff of 450 eV, real-space projectors, Gaussian smearing of 0.05 eV, the Γ point, and the Coulomb kernel cut off across the vacuum. The PAW files are H, O, Mg_GW and F. Each energy is the difference of two self-consistent total energies, with and without the hole (ΔSCF). The hole is spherical and has no spin, and the rest of the core is frozen. The runs have no spin. The electron leaves the slab. Our own classical correction turns the thin slab, with a hole in every cell, into a thick solid with one hole. It treats the hole as a charge in a layered dielectric (after Komsa and Pasquarello, Phys. Rev. Lett. 110, 095505, 2013), whose permittivity is the slab's own answer to a field in r²SCAN. With a hole the bands' fillings are held, with few or no empty bands, so VASP's warnings of too few bands and of their order are expected. The energy is minimised until a step gains under 3 meV, or for at most 16 steps (twice, if those still gain over 30), in PBEsol from the ground state's orbitals, and then in each other functional from the last one's. That aims at the state which grows out of the ground state, though where the hole pulls an empty level down, electrons can drift into it. Charges are Bader's, from critic2, and count the hole's own. They're only a rough guide to a shift, since a hole makes its atom's basin swell, and the border between two atoms of one element moves easily. So a species' gain of Bader electrons overstates what the hole draws from the slab, most of all where its atom is bonded to the surface. A bond here is a distance within about 0.4 Å of the sum of two covalent radii.", "scale": "The calculation gives only differences, so each functional is made to match one measured line of each element, which no shift depends on: F 1s at 694.31 eV in HF gas (as given by Beach, 1985); Mg 2p3/2 at 49.5 eV from the Fermi level in magnesium (as given by the X-Ray Data Booklet), with HSE06 made to match r²SCAN on MgCp2 gas instead; O 1s at 539.9 eV in H2O gas (as given by Ozaki et al., 2016). ", "known_errors": "Our lab check was on OH, water and small molecules on oxides, half of them on TiO₂. r²SCAN missed 14 measured shifts between two lines of one element in one sample by 0.30 eV on average, or 11% of their mean size (HSE06 by 0.31 eV and PBEsol by 0.29 eV), and by 1.1 at most, and had the right sign in 14 of the 14 of 0.2 eV or more. It missed 4 distances between lines of unlike elements by 0.34 eV on average, or 0.16% (HSE06 by 0.26 eV and PBEsol by 0.53 eV), and by 0.5 at most. That met our own marks. It had no case like this one, with such a species on this sort of substrate, so these values' errors may be larger. The scale of Mg is set in a metallic crystal, and carries over to other materials less well. On such scales r²SCAN's binding energies of gases were off from measurements by -0.1 to +0.1 eV for Sn, -1.2 to -0.3 eV for Ti, -1.1 to -0.3 eV for Cr, +0.3 to +0.4 eV for Fe and +0.2 to +0.9 eV for Co (at most 0.3%), and no other element was tested. A distance between such a line and another element's has that error too, and shifts between like compounds should be surer. On the molecules by which we chose the PAW files, r²SCAN's shifts differed on average from those of all-electron PySCF, whose whole core relaxes, by 0.03 eV for F (3%; 8 molecules; 0.01 eV in the final-state part alone), 0.29 eV for Mg (12%; 4 molecules; 0.07 eV in the final-state part alone) and 0.03 eV for O (2%; 8 molecules; 0.05 eV in the final-state part alone). In tests on a few insulators and semiconductors, a line moved by 0.03 eV on average and 0.16 at most with the holes twice as far apart, at the same coverage (21 holes, in PBEsol); by 0.03 eV on average and 0.10 at most with a thicker slab (9 holes, in PBEsol); by 0.01 eV on average and 0.08 at most with a finer k-mesh (15 holes, in PBEsol); by 0.03 eV on average and 0.13 at most with a cutoff of 600 eV and exact projectors (9 holes, in r²SCAN). Between our thin slabs of one compound, the distance of the substrate's own lines from each other varies by up to about 0.4 eV (0.7 in SrTiO₃). No shift of a surface species from a free molecule was checked against measurements, and such a one also has the error of the face's vacuum level. The lines are for this coverage, and include the field of the species in the other cells. In three PBEsol tests outside metals, a quarter of the coverage moved a line by 0.14 to 0.37 eV, or 14 to 27% of the species' change to the vacuum level. A line also depends on its structure: bonds 0.02 Å shorter moved one molecule's Hf 4f by 0.22 eV.", "substrate": {"about": "Its own lines are of a hole on one atom near the clean slab's middle, which is only 3 Å under its outermost atoms, moved by their initial-state shifts to the mean of that element's atoms there.", "binding_energy_eV": {"Mg 2p3/2": {"r²SCAN": 51.51, "HSE06": 51.55, "PBEsol": 51.35}, "O 1s": {"r²SCAN": 532.23, "HSE06": 532.09, "PBEsol": 532.36}}, "electronic_permittivity_in_the_slab's_middle_in_r²SCAN": 2.9, "change_of_the_vacuum_level_from_the_clean_face's_in_r²SCAN_eV": 0.48}, "lines": [{"line": "F 1s", "atom": "F1", "which_is": "F, bonded to 3 Mg of the surface", "atoms_like_it_with_itself": 1, "bond_lengths_ang": {"surface Mg": [2.02, 2.03, 2.03]}, "hydrogen_bonds": ["accepted from O, 1.69 Å from the H"], "height_over_the_clean_face's_outermost_heavy_atom_ang": 0.0, "binding_energy_eV": {"r²SCAN": 688.21, "HSE06": 688.01, "PBEsol": 688.17}, "shifts": [{"from": "free HF's F bonded to H", "eV": {"r²SCAN": -6.1, "HSE06": -6.3, "PBEsol": -6.14}, "initial-state_part_in_r²SCAN_eV": -3.22, "final-state_part_in_r²SCAN_eV": -2.88}], "in_r²SCAN": {"bader_charge_without_and_with_the_hole_e": [-0.88, -0.06], "species'_gain_of_bader_electrons_with_the_hole": 0.18, "correction_for_the_hole's_images_already_included_eV": 3.05}}, {"line": "Mg 2p3/2", "atom": "Mg2", "which_is": "surface Mg bonded to 5 O, and to F of the species", "atoms_like_it_with_itself": 3, "bond_lengths_ang": {"O": [2.0, 2.01, 2.07, 2.08, 2.08], "species F": [2.03]}, "height_over_the_clean_face's_outermost_heavy_atom_ang": -1.1, "binding_energy_eV": {"r²SCAN": 51.81, "HSE06": 51.87, "PBEsol": 51.64}, "shifts": [{"from": "the substrate's own line", "eV": {"r²SCAN": 0.3, "HSE06": 0.31, "PBEsol": 0.29}, "initial-state_part_in_r²SCAN_eV": 0.07, "final-state_part_in_r²SCAN_eV": 0.23}], "in_r²SCAN": {"bader_charge_without_and_with_the_hole_e": [1.67, 2.32], "range_of_the_like_atoms'_initial-state_shifts_from_this_one_eV": [0.0, 0.06], "correction_for_the_hole's_images_already_included_eV": 2.94}}, {"line": "O 1s", "atom": "O3", "which_is": "surface O bonded to 2 H", "atoms_like_it_with_itself": 1, "bond_lengths_ang": {"H": [0.96, 0.98]}, "hydrogen_bonds": ["accepted from O, 2.24 Å from the H", "donated to F, 1.69 Å from the H", "accepted from O, 2.27 Å from the H"], "height_over_the_clean_face's_outermost_heavy_atom_ang": 2.3, "binding_energy_eV": {"r²SCAN": 536.94, "HSE06": 536.91, "PBEsol": 536.86}, "shifts": [{"from": "the substrate's own line", "eV": {"r²SCAN": 4.71, "HSE06": 4.83, "PBEsol": 4.5}, "initial-state_part_in_r²SCAN_eV": 2.99, "final-state_part_in_r²SCAN_eV": 1.72}], "in_r²SCAN": {"bader_charge_without_and_with_the_hole_e": [-1.28, -0.81], "correction_for_the_hole's_images_already_included_eV": 3.46}}], "agreement_of_the_functionals": {"shifts_whose_sign_they_agree_on": 3, "shifts_whose_sign_they_disagree_on": 0, "their_mean_span": "0.18 eV, or 5% of the shifts' mean size"}, "clean_face's_top_atoms'_binding_energies_in_r²SCAN_eV": ["O bonded to H and 3 Mg, 0.0 Å deep: 534.41", "Mg bonded to 6 O, 1.1 Å deep: 51.65", "O bonded to 6 Mg, 2.3 Å deep: 532.23"], "structure": {"about": "In Å, with z along the outward normal. The atoms with lines are numbered, and the rest of the species and the slab's nearest atoms follow.", "cell_ang": [[10.276, 0.0, 0.0], [-5.138, 8.899, 0.0], [0.0, 0.0, 21.0]], "atoms": ["F1 0.00 0.00 0.00", "Mg2 -1.72 -0.01 -1.07", "O3 -0.67 1.09 2.34", "H -0.34 0.54 3.05", "H -0.39 0.64 1.51", "O -2.54 1.46 0.03", "O -2.54 -1.47 0.03", "Mg 0.86 -1.50 -1.05", "Mg 0.87 1.49 -1.07", "O -3.42 -0.01 -2.26", "O -0.85 -1.49 -2.25", "O -0.85 1.47 -2.26", "H -2.42 1.44 0.98", "H -0.05 2.80 0.98", "H -2.53 -1.39 0.98", "O 1.71 -0.01 -2.25", "O 0.00 2.92 0.03", "O 2.54 1.46 0.03", "Mg -2.57 -1.50 -3.46", "Mg -2.57 1.48 -3.47", "Mg -4.27 -1.49 -1.02", "Mg -4.26 1.48 -1.01", "O 0.01 -2.95 0.03", "O 2.55 -1.48 0.03", "Mg 0.01 -0.01 -3.47", "Mg -1.71 2.96 -1.03", "Mg -1.71 -2.98 -1.02"]}, "run_times": ["the ground state of a slab in VASP, in PBEsol and then r²SCAN and then HSE06, with its answer to a field (110 atoms): 602 s on 16 vCPUs (AMD EPYC).", "a core hole of a slab in VASP, in PBEsol and then r²SCAN and then HSE06, 3 runs (110 atoms): 253 to 369 s each on 16 vCPUs (AMD EPYC)."]}